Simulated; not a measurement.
{"formula": "HfZrAu4", "space_group": "P4/mmm", "property": "optical response and colour of a metal", "method": {"name": "r²SCAN", "program": "dft", "known_error": "In our tests on 21 metals, its reflectance near 633 nm missed the measured one by 4 percentage points in the median, but by 19 to 28 in copper, TiN and AuAl₂, and in an earlier test by 38 in VN."}, "notes": ["The spectrum is that of independent particles, without local fields or spin–orbit coupling. The free electrons' damping isn't calculated, but taken as 0.1 eV. The transitions between bands are smeared by 0.1 eV, and their lifetimes, which would smooth peaks and dips, are left out.", "A reflectance is a flat surface's at normal incidence, and the colour is that of its mirror reflection in daylight. They and ε are means over polarisations. The film is free-standing and has that mean ε, and the sunlight is AM1.5G. The sphere is far smaller than the wavelength, and a value for a range is a mean over photon energy. The dip is the lowest clear local minimum from 390 to 750 nm, and its place is only rough.", "r²SCAN puts the filled d bands of Au too high, so any transitions from them begin too low, in a true metal by some tenths of an eV. These are the figures of the magnetic order that is given, and can change much with that order. The plasma energy and colour can be far off if the moments are false.", "The lowest plasmon is taken as the first energy at which ε₁ rises through zero with an ε₂ under 2, or under 5 if that zero is sharp. The strongest peak of energy loss can lie far higher. Over 8 eV ε₁ often grazes zero, so the plasmon can be many eV wide, and another zero could have counted. Its energy hasn't been tested against measurement."], "caution": "The crystal's structure or ground state is in some doubt; see the notes after the results.", "structure": {"cell": {"a": 3.563, "c": 8.772}, "sites": [["Hf", "1a", 0, 0, 0], ["Zr", "1d", 0.5, 0.5, 0.5], ["Au", "2g", 0, 0, 0.3297], ["Au", "2h", 0.5, 0.5, 0.1653]], "relaxed_in": "r²SCAN", "starting_structure": "a calculated one from the Alexandria database"}, "values": {"unscreened_plasma_energy_of_free_electrons_eV": 2.88, "least_unscreened_plasma_energy_over_polarisations_eV": 2.35, "polarisation_of_plasmon_and_onset": "across c", "lowest_plasmon_eV": 11.07, "interband_onset_eV": null, "reflectance_percent": {"450 nm": 50, "550 nm": 51, "633 nm": 46, "650 nm": 45}, "permittivity_at_633_nm": {"ε1": 13, "ε2": 18}, "dip_in_reflectance": {"wavelength_nm": 700, "reflectance_percent": 44}, "interband_ε2": {"0.5 eV": 30, "0.75 eV": 27, "1 eV": 25, "1.25 eV": 22, "1.5 eV": 18, "2 eV": 18, "3 eV": 14, "5 eV": 12}, "colour_CIELAB": {"L*": 76, "a*": -4, "b*": 0, "C*": 4}, "sunlight_absorbed_by_an_opaque_piece_percent": 50, "daylight_through_a_10_nm_film_percent": 20, "width_of_hyperbolic_range_eV": 0.0, "absorption_of_a_small_sphere_in_water_um2_per_um3": {"400 to 700 nm": 12, "700 to 1350 nm": 5.4}, "mean_interband_ε2_from_800_to_2500_nm": 24}, "ground_state": {"method": "r²SCAN", "program": "dft", "energy_above_hull_meV_per_atom": 0, "magnetic_order": "ferromagnetic", "kind_of_order_is_decided_in_this_method": false}, "notes_on_the_results": {"notes": ["The free electrons' plasma energy is 2.88 eV (3.1 across c and 2.4 along c). The plasmon is given for light polarised across c, where the crystal conducts best. That polarisation's ε₁ first rises through zero at 0.82 eV, but with an ε₂ of 29 that is too damped to count as a plasmon. The lowest zero that is sharp, or has little loss, is the plasmon at 11.07 eV.", "Up to 8 eV, the mean ε₂ of the transitions between bands has local peaks of 23 at 2.4 eV and 14 at 5.4 eV. For light polarised across c, the ε₂ of the transitions between bands is already over 1 at 0.3 eV, the lowest energy that is looked at, so no onset is given. A clear window, in which it stays under 1 just above the plasmon, is looked for only where the plasmon lies under 5 eV.", "At 633 nm, depending on the polarisation, it reflects 45% across c and 50% along c, a contrast of 6 points by the unrounded values.", "Between 0.5 and 5 eV, a small sphere of it in water absorbs with its most prominent peak at 3.54 eV, where its cross-section for each volume is 32 μm² per μm³ and ε is −2.0 + 6.0i for the polarisation that absorbs most. The sphere's plasmon needs ε₁ near −3.5 and a small ε₂.", "From 2.64 eV to 3.66 eV, ε₁ is negative for one polarisation and positive for another, and that is the widest of several such stretches. But to count as hyperbolic it has to be larger in size than ε₂ in both, and no such range is 0.05 eV wide. Within that stretch it comes nearest at 3.43 eV, where ε is 5.7 + 11i across c and −3.8 + 7.0i along c.", "The remaining notes are on the crystal's structure and ground state.", "The magnetic order is undecided, since the lowest states are too close to rank with confidence. DFT often gives a metal weak moments that the real one lacks, so this one's may not be real."]}, "run_times": {"this_property": ["r²SCAN single point with independent-particle optics (6 atoms, 784 k-points, 196-point k-mesh for the optics, 102 bands, k·p interpolation between the k-points, spin-polarised): 2.4 min on 4 vCPUs (AMD EPYC)."]}}